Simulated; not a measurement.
{"formula": "Ca2MgS3", "space_group": "Immm", "property": "elastic stiffness", "method": {"name": "r²SCAN, from the stresses under strains of about 1% with the atoms relaxed, at 0 K", "program": "dft", "known_error": "In our tests of r²SCAN on semiconductors and insulators without moments, the bulk modulus was typically 6% from the measured one (167 crystals), and the shear modulus 4%, mostly too high (57)."}, "notes": ["The constants are the independent ones, in Voigt's notation, with x along a and y in the plane of a and b.", "The first three moduli are a polycrystal's, as Hill's means of Reuss's and Voigt's bounds, and they give the sound speeds and the Debye temperature. The hydrostatic bulk modulus is a single crystal's, in the limit of zero pressure. The minimum conductivity is Cahill's estimate of what vibrations alone would carry in the same solid fully disordered, at high temperature, and isn't the crystal's.", "An elastically stable crystal can still have unstable vibrations.", "The remaining notes are on the crystal's structure and ground state.", "The gap in r²SCAN is typically 20 to 30% too narrow, by our tests."], "caution": "The crystal's structure or ground state is in some doubt; see the notes after the results.", "structure": {"cell": {"a": 3.899, "b": 5.594, "c": 11.725}, "sites": [["Ca", "4i", 0, 0, 0.3325], ["Mg", "2a", 0, 0, 0], ["S", "2d", 0.5, 0, 0.5], ["S", "4j", 0.5, 0, 0.1548]], "relaxed_in": "r²SCAN", "starting_structure": "a calculated one from the Alexandria database"}, "values": {"bulk_modulus_GPa": 65.7, "shear_modulus_GPa": 44.3, "young_modulus_GPa": 109, "poisson_ratio": 0.22, "elastically_stable": true, "elastic_constants_GPa": {"C11": 128, "C12": 29.4, "C13": 42.7, "C22": 133, "C23": 29.1, "C33": 128, "C44": 39.0, "C55": 48.5, "C66": 39.7}, "density_g_per_cm3": 2.61, "hydrostatic_bulk_modulus_GPa": 65.7, "bulk_modulus_bounds_GPa": [65.7, 65.7], "shear_modulus_bounds_GPa": [44.0, 44.6], "universal_anisotropy_index": 0.07, "bulk_over_shear_modulus": 1.48, "young_moduli_along_x_y_z_GPa": [111, 123, 111], "linear_compressibilities_along_x_y_z_per_TPa": [4.94, 5.34, 4.95], "longitudinal_sound_speed_km_per_s": 6.92, "transverse_sound_speed_km_per_s": 4.12, "mean_sound_speed_km_per_s": 4.57, "debye_temperature_K": 490, "minimum_lattice_thermal_conductivity_W_per_m_K": 1.1}, "ground_state": {"method": "r²SCAN", "program": "dft", "energy_above_hull_meV_per_atom": 40, "magnetic_order": "none"}, "notes_on_the_results": {"notes": ["The remaining notes are on the crystal's structure and ground state.", "Another structure of this formula, one from OQMD in space group P-3m1, lies 13 meV per atom below the crystal."]}, "run_times": {"this_property": ["r²SCAN relaxation in a fixed cell for the elastic constants, 6 runs (6 atoms, 144 k-points, 3 steps): 22 to 25 s each on 4 vCPUs (Intel Xeon), summing to 2.4 min."]}}